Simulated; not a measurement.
{"formula": "Cu2Ag2AuZn2", "space_group": "C2/m", "property": "optical response and colour of a metal", "method": {"name": "r²SCAN", "program": "dft", "known_error": "In our tests on 21 metals, its reflectance near 633 nm missed the measured one by 4 percentage points in the median, but by 19 to 28 in copper, TiN and AuAl₂, and in an earlier test by 38 in VN."}, "notes": ["The spectrum is that of independent particles, without local fields or spin–orbit coupling. The free electrons' damping isn't calculated, but taken as 0.1 eV. The transitions between bands are smeared by 0.1 eV, and their lifetimes, which would smooth peaks and dips, are left out.", "A reflectance is a flat surface's at normal incidence, and the colour is that of its mirror reflection in daylight. They and ε are means over polarisations. The film is free-standing and has that mean ε, and the sunlight is AM1.5G. The sphere is far smaller than the wavelength, and a value for a range is a mean over photon energy. The dip is the lowest clear local minimum from 390 to 750 nm, and its place is only rough.", "r²SCAN puts the filled d bands of Cu and Ag too high, so any transitions from them begin too low, in a true metal by some tenths of an eV.", "The lowest plasmon is taken as the first energy at which ε₁ rises through zero with an ε₂ under 2, or under 5 if that zero is sharp."], "structure": {"cell": {"a": 8.464, "b": 3.94, "c": 6.28, "beta": 101.29}, "sites": [["Cu", "4i", 0.1425, 0, 0.437], ["Ag", "4i", 0.4168, 0, 0.2864], ["Au", "2a", 0, 0, 0], ["Zn", "4i", 0.2932, 0, 0.8303]], "relaxed_in": "r²SCAN", "starting_structure": "a calculated one from the Alexandria database"}, "values": {"unscreened_plasma_energy_of_free_electrons_eV": 8.26, "least_unscreened_plasma_energy_over_polarisations_eV": 7.59, "polarisation_of_plasmon_and_onset": "in the direction in which the crystal conducts best", "lowest_plasmon_eV": null, "interband_onset_eV": null, "reflectance_percent": {"450 nm": 49, "550 nm": 83, "633 nm": 92, "650 nm": 92}, "permittivity_at_633_nm": {"ε1": -18, "ε2": 3.6}, "dip_in_reflectance": {"wavelength_nm": 420, "reflectance_percent": 48}, "interband_ε2": {"0.5 eV": 66, "0.75 eV": 47, "1 eV": 29, "1.25 eV": 13, "1.5 eV": 6.4, "2 eV": 2.6, "3 eV": 8.0, "5 eV": 4.0}, "plasmonic_quality_−ε1/ε2_at_633_nm": 4.9, "colour_CIELAB": {"L*": 92, "a*": 0, "b*": 27, "C*": 27}, "sunlight_absorbed_by_an_opaque_piece_percent": 17, "daylight_through_a_10_nm_film_percent": 52, "width_of_hyperbolic_range_eV": 0.0, "absorption_of_a_small_sphere_in_water_um2_per_um3": {"400 to 700 nm": 27, "700 to 1350 nm": 0.94}, "mean_interband_ε2_from_800_to_2500_nm": 29}, "ground_state": {"method": "r²SCAN", "program": "dft", "energy_above_hull_meV_per_atom": 62, "magnetic_order": "none"}, "notes_on_the_results": {"notes": ["The free electrons' plasma energy is 8.26 eV (9.0 nearly perpendicular to the bc plane, 8.1 along b and 7.6 at 9° from c). The plasmon is given for light polarised in the direction in which the crystal conducts best. That polarisation's ε₁ first rises through zero at 8.41 eV, but with an ε₂ of 2.3 that is too damped to count as a plasmon. With such a loss a zero counts only if its width is under a fifth of its energy, and this one's width is more than that energy. That polarisation has no plasmon up to 21 eV.", "Up to 8 eV, the mean ε₂ of the transitions between bands has a local peak of 8.5 at 3.2 eV. For light polarised in the direction in which the crystal conducts best, the ε₂ of the transitions between bands is already over 1 at 0.3 eV, the lowest energy that is looked at, so no onset is given.", "At 633 nm, depending on the polarisation, the reflectance runs from 90 to 93%, a contrast of 2 points by the unrounded values.", "Between 0.5 and 5 eV, a small sphere of it in water absorbs with its most prominent peak at 2.50 eV, where its cross-section for each volume is 51 μm² per μm³ and ε is −4.7 + 4.3i for the polarisation that absorbs most. By 5 eV that cross-section has risen further, to 109. The sphere's plasmon needs ε₁ near −3.5 and a small ε₂."]}, "run_times": {"this_property": ["r²SCAN single point with independent-particle optics (7 atoms, 588 k-points, 93 bands, k·p interpolation between the k-points): 2.6 min on 4 vCPUs (AMD EPYC)."]}}